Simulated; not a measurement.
{"formula": "CuAlSnSe4", "space_group": "I-4", "property": "point defect", "of": {"defect": "N on Se's site"}, "method": {"name": "HSE06 supercell at one k-point, with the atoms held where r²SCAN+rVV10 left them after a search in PBEsol, and corrected for its size", "program": "VASP 6.6.1, with our DFT code for the band gap and the permittivities, and pydefect 0.10.1 for the correction", "known_error": "Only two deep acceptors' levels were checked, which were 0.06 and 0.13 eV deeper than measured; it binds localised holes less deeply than our study in r²SCAN, by up to 2 eV in the widest gaps."}, "notes": ["Charges from +1 to −1 were calculated, in a supercell of 56 atoms whose images lie 11.1 Å apart. There, at one mean-value k-point, away from Γ, VASP relaxed eight defect structures with PBEsol, and then, with r²SCAN+rVV10, the best at each charge that the defect held. A relaxation stops, often at its first step in the second functional, once it is predicted to gain under 4 meV more in the first or 8 meV in the second, and that gain is counted. One that runs out of steps may have up to 50 meV left. The size correction (after Kumagai and Oba) uses a static permittivity of 10.0 to 11.6 by axis.", "Only the nearest neighbours are listed, so longer bonds may be left out.", "The remaining notes are on the crystal's structure and ground state.", "r²SCAN+rVV10 puts Cu's and Ag's filled d levels too high, so such a compound's gap is typically 0.6 to 1.1 eV too narrow, and can close."], "values": {"host_band_gap_eV": 1.59, "stable_charges": [0, -1], "further_charges_may_be_stable": true, "transition_levels": [{"charges": "0/-1", "above_valence_band_eV": 0.62, "below_conduction_band_eV": 0.97}]}, "structure": {"cell": {"a": 5.561, "c": 11.12}, "sites": [["Cu", "2a", 0, 0, 0], ["Al", "2b", 0, 0, 0.5], ["Sn", "2c", 0, 0.5, 0.25], ["Se", "8g", 0.2257, 0.2719, 0.6244]], "relaxed_in": "r²SCAN+rVV10", "starting_structure": "a calculated one from the Materials Project"}, "ground_state": {"method": "r²SCAN+rVV10", "program": "our DFT code", "energy_above_hull_meV_per_atom": 11, "magnetic_order": "none"}, "notes_on_the_results": {"notes": ["VASP then ran HSE06 on three of the defect's structures and on the perfect cell, with the atoms held. Those are the states that were stable in r²SCAN or might become so, and the hybrid hasn't tested any other charge. The valence-band top is the perfect cell's highest level, moved by r²SCAN's step from its k-point to the true top, and the gap of 1.6 eV is HSE06's by our DFT code. These values leave out spin–orbit coupling, which narrows the ground state's gap by 0.04 eV.", "As the Fermi level rises through the gap, the defect's charge goes from 0 to −1. (0/−1) lies 0.62 eV above the valence-band top and 0.97 eV below the conduction-band bottom. No positive state was found to be stable in the gap (but no starting structure put a second hole into the first one's distortion).", "Counting from the valence-band top, the study from r²SCAN+rVV10's energies, in the same gap, has (0/−1) at 0.58 eV. That study's energy at a charge of 0 isn't plain r²SCAN's, whose self-interaction tends to spread a carrier. The trapped hole's energy is taken from its orbital, as calculated in the same structure without that carrier.", "At a charge of −1, it has 1 Al at 1.80 Å, 1 Cu at 1.93 Å and 1 Sn at 2.00 Å, where Se had 1 Al at 2.40 Å, 1 Cu at 2.42 Å and 1 Sn at 2.56 Å, and lies 0.5 Å off the site. At a charge of 0, with one unpaired electron and 79% of the atoms' spin on one Cu and one N, it has 1 Al at 1.83 Å, 1 Cu at 1.88 Å and 1 Sn at 2.05 Å, where Se had 1 Al at 2.40 Å, 1 Cu at 2.42 Å and 1 Sn at 2.56 Å, and lies 0.7 Å off the site.", "With self-interaction taken out, the study in r²SCAN traps a hole 0.58 eV from the valence-band top, at a charge of 0. Methods can differ by half an eV or more on such a carrier, even on one structure."]}, "run_times": {"this_property": ["Our DFT code, r²SCAN single point, 2 runs (7 atoms): 9 s (4×4×4 k-mesh) and 14 s (245 k-points) on 4 vCPUs (AMD EPYC).", "Our DFT code, r²SCAN single point with band energies, 2 runs (7 atoms, 128 k-points): 9 s (bands at 3 k-points) and 23 s (bands at 126 k-points) on 4 vCPUs (AMD EPYC).", "Our DFT code, HSE06 single point with band energies (7 atoms, 5×5×5 k-mesh, bands at 2 k-points): 74 s on 16 vCPUs (Intel Xeon).", "Our DFT code, r²SCAN single point with band energies (7 atoms, 128 k-points, bands at 4 k-points): 13 s on 4 vCPUs (Intel Xeon).", "Our DFT code, r²SCAN DFPT Γ-point phonons, permittivity and Born charges with their ground state (7 atoms, 128 k-points, 432-point k-mesh for the density and further k-points of its own for the field's response): 2.2 min on 16 vCPUs (Intel Xeon).", "pydefect, finite-size charge corrections, 12 runs: 1 to 3 s each on 4 vCPUs (AMD EPYC), summing to 24 s.", "Its runs, timed or not, include those on the perfect crystal, and the semilocal search for the defect's structures."]}}